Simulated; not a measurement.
{"formula": "NaGdIn2Br6", "space_group": "C2", "property": "band gap", "method": {"name": "HSE06, without phonons or spin–orbit coupling", "program": "dft", "known_error": "In our tests on 31 oxides and halides of Zn, Cd, Ga, In, Ge, Sn or Sb, HSE06's gap was nearly always narrower than the measured one, by 0.55 eV on average."}, "notes": ["The least direct gap is taken within one spin.", "HSE06 with spin–orbit coupling isn't set up here for magnets.", "Spin–orbit coupling, which is left out, may change this gap.", "The remaining notes are on the crystal's structure and ground state.", "r²SCAN+rVV10 can choose the wrong magnetic order, or give one to a crystal that really has none."], "caution": "The crystal's structure or ground state is in some doubt; see the notes after the results.", "structure": {"cell": {"a": 7.623, "b": 13.165, "c": 7.497, "beta": 107.57}, "sites": [["Na", "2a", 0, 0, 0], ["Gd", "2a", 0, 0.6683, 0], ["In", "2a", 0, 0.3301, 0], ["In", "2b", 0, 0.4829, 0.5], ["Br", "4c", 0.1957, 0.8262, 0.2275], ["Br", "4c", 0.2326, 0.6533, 0.7664], ["Br", "4c", 0.2435, 0.5235, 0.2246]], "relaxed_in": "r²SCAN+rVV10", "starting_structure": "a calculated one, made by putting other elements into a structure from the Materials Project or the Crystallography Open Database and relaxing it with the learned potential PET-OMat"}, "values": {"band_gap_eV": 3.54, "gap_type": "between opposite spins", "valence_top_at": "Γ", "conduction_bottom_at": "Γ", "least_direct_gap_eV": 3.56, "least_direct_gap_at": "Γ", "band_gap_with_spin_orbit_eV": null}, "ground_state": {"method": "r²SCAN+rVV10", "program": "dft", "energy_above_hull_meV_per_atom": 66, "band_gap_eV": 2.2, "magnetic_order": "ferromagnetic", "kind_of_order_is_decided_in_this_method": false}, "notes_on_the_results": {"notes": ["The valence top is in the minority spin, and the conduction bottom in the other.", "The remaining notes are on the crystal's structure and ground state.", "The magnetic order is undecided, since the lowest states are too close to rank with confidence. The spins lie 7.5 Å or more apart and hardly couple, so they would be paramagnetic at all but the lowest temperatures."]}, "run_times": {"this_property": ["HSE06 single point with band energies (10 atoms, 3×3×3 k-mesh, bands at 6 k-points, spin-polarised): 83 s on 16 vCPUs (Intel Xeon)."]}}